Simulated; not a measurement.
{"formula": "Li3Y2US6", "space_group": "C2/m", "property": "refractive index and optical absorption", "method": {"name": "r²SCAN by independent particles, moved to HSE06's gap, without excitons, local fields, phonons or spin–orbit coupling", "program": "dft", "known_error": "In our test on PbTe, whose gap spin–orbit coupling nearly closes, this method falsely made it a solar cell of 28% efficiency."}, "notes": ["Spin–orbit coupling, which is left out, splits a partly filled f shell, and may change the gap and this spectrum markedly.", "The onsets share the error of HSE06's gap. We have no test on such magnets, and in our tests on four magnetic dioxides of actinides HSE06 missed the measured gap by 0.3 eV on average.", "The remaining notes are on the crystal's structure and ground state.", "A partly filled 5f shell has several states in r²SCAN, and a calculation can end in one that is up to 0.1 eV per atom above the lowest, with another gap and another ranking of the magnetic orders.", "The ground state's moments on uranium are the spins alone, without the orbital moments that spin–orbit coupling brings. The real moments on uranium, and their order, may be quite different, or they may vanish.", "r²SCAN puts the filled 5f levels of uranium too high and the empty ones too low, so the real gap may be much wider than r²SCAN's.", "The ground state's two gaps alone don't show whether spin–orbit coupling has inverted the bands.", "r²SCAN can choose the wrong magnetic order, or give one to a crystal that really has none."], "caution": "Some of these results are doubtful; see the notes after them.", "structure": {"cell": {"a": 6.831, "b": 11.84, "c": 6.6, "beta": 110.1}, "sites": [["Li", "2a", 0, 0, 0], ["Li", "4g", 0, 0.3285, 0], ["Y", "4h", 0, 0.1663, 0.5], ["U", "2d", 0, 0.5, 0.5], ["S", "4i", 0.2441, 0, 0.7527], ["S", "8j", 0.2466, 0.17, 0.2485]], "relaxed_in": "r²SCAN", "starting_structure": "a calculated one from the Alexandria database"}, "values": {"refractive_index_at_long_wavelengths": 2.67, "electronic_permittivity": 7.11, "refractive_index_at_589_nm": 2.19, "refractive_index_at_589_nm_by_polarisation": {"at 16° from b": 2.08, "at 16° from a": 2.22, "nearly perpendicular to the ab plane": 2.3}, "birefringence_at_long_wavelengths": 0.507, "birefringence_at_589_nm": 0.225, "abbe_number": null, "onset_of_direct_absorption_at_1_per_μm_eV": 0.97, "onset_above_band_gap_eV": 0.01, "onset_of_direct_absorption_at_10_per_μm_eV": 1.48, "direct_absorption_at_589_nm_per_μm": 9.8, "efficiency_of_an_ideal_solar_cell_0.5_μm_thick_by_direct_absorption_percent": 30.3}, "ground_state": {"method": "r²SCAN", "program": "dft", "energy_above_hull_meV_per_atom": 25, "magnetic_order": "antiferromagnetic"}, "notes_on_the_results": {"notes": ["Spin–orbit coupling takes much of r²SCAN's gap, so this spectrum, which lacks it, may be far from the real one.", "Every transition is moved up by 0.72 eV, which makes the least direct gap 0.97 eV, as in HSE06. That is also its band gap, to within 0.02 eV.", "The transition across r²SCAN's least direct gap is weak: its Kane energy 2|p|²/m is 0.13 eV, as a mean over polarisations. The first transition at that point whose mean Kane energy is 1 eV or more lies 3.05 eV higher.", "Some polarisation reaches 1 per μm at 0.97 eV, and at 1.09 eV all of them do, a spread of 0.11 eV. The first polarisation lies at 29° from a and the last perpendicular to the ab plane, 83° apart.", "Up to 8 eV, the mean ε₂, smoothed by 0.1 eV, has peaks of 3.8 at 1.3 eV, 6.7 at 4.8 eV and 9.5 at 7.5 eV.", "Light of 589 nm lies above the direct gap, so the index there is the real part of a complex one, which we haven't tested and which can change fast with the wavelength. The mean index rises by 0.0671 from 656 to 486 nm, for an Abbe number of 17.7, which doesn't count, since the crystal absorbs at or near those wavelengths.", "Sunlight (AM1.5G) offers 50.4 mA/cm² above the band gap of 0.96 eV, of which a film 500 nm thick on a mirror, with no reflection at its front, absorbs 49.0. With only the radiative loss of a perfect absorber with that gap, a film's efficiency would be 30.3%. That is as uncertain as the absorption near the edge.", "The shift exceeds the gap that it corrects, so the strength of the absorption near the edge is uncertain. Where that absorption is strong, the index is uncertain too, even at long wavelengths. In a magnet one shift for all transitions is crude, and those within an ion's own shell, which colour many such crystals, are missing. With uranium, spin–orbit coupling could lower the edge by anything from almost nothing to about 1.2 eV, and no value from this spectrum is corrected for that. If p, d or f levels of uranium form a band edge, spin–orbit coupling mixes them, which can brighten a weak or forbidden transition, though not one that parity forbids, and can shrink the spread between polarisations. r²SCAN misplaces the f levels of uranium, so the transitions from or to them are unreliable."]}, "run_times": {"this_property": ["HSE06 single point with band energies, 3 runs (24 atoms, 18 k-points, spin-polarised): from 14 min (bands at 7 k-points) to 25 min (bands at 6 k-points) on 32 vCPUs (Intel Xeon), summing to 55 min.", "PBEsol+U single point, 2 runs (24 atoms, 8 k-points, spin-polarised): 11 s to 2.1 min each on 4 vCPUs (AMD EPYC).", "PBEsol+U search for the lowest filling of the orbitals (24 atoms, 8 k-points, spin-polarised, light settings): 4.5 min on 4 vCPUs (Intel Xeon).", "r²SCAN single point with independent-particle optics, with its SCF unconverged (24 atoms, 96 k-points, 139 empty bands, spin-polarised): 5.2 min on 16 vCPUs (Intel Xeon).", "r²SCAN single point with independent-particle optics (24 atoms, 96 k-points, 139 empty bands, k·p interpolation between the k-points, spin-polarised): 28 min on 32 vCPUs (Intel Xeon).", "r²SCAN single point with independent-particle optics (24 atoms, 96 k-points, 1 k-point for the optics, 74 empty bands, spin-polarised): 9.2 min on 16 vCPUs (Intel Xeon).", "Together these used 48 vCPU-hours."]}}